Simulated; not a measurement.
{"formula": "Ba2PtZrO6", "space_group": "Fm-3m", "property": "spin–orbit splittings at the band edges", "method": {"name": "r²SCAN with spin–orbit coupling", "program": "dft", "known_error": "In our tests on 11 semiconductors with no atom heavier than tellurium, r²SCAN's split-off energies were typically 5% under the measured ones (in Carrier and Wei, arXiv:cond-mat/0403409), while its gaps are usually too narrow, and its spin splittings have had only one test against measurement (Sakano et al., arXiv:1205.3005)."}, "notes": ["The bands, and so the gap, were made self-consistent with spin–orbit coupling, with no atom moved.", "The crystal has an inversion, which with time reversal keeps every level twofold, so no band's spins are split.", "The remaining notes are on the crystal's structure and ground state.", "In our tests on compounds of Rh, Ir, Pd, Pt or Au with oxygen or a halogen, the gap in r²SCAN was typically 30 to 50% narrower than HSE06's, which may itself be too wide.", "With spin–orbit coupling a gap in r²SCAN is usually too narrow, so it needn't be nearer the real one than the gap without."], "structure": {"cell": {"a": 8.211}, "sites": [["Ba", "8c", 0.25, 0.25, 0.25], ["Pt", "4a", 0, 0, 0], ["Zr", "4b", 0.5, 0.5, 0.5], ["O", "24e", 0.2464, 0, 0]], "relaxed_in": "r²SCAN", "starting_structure": "a calculated one from the Alexandria database"}, "values": {"r²SCAN_gap_without_the_coupling_eV": 2.01, "r²SCAN_gap_with_the_coupling_eV": 1.89, "valence_top_at": "X", "conduction_bottom_at": "Γ", "valence_spin_splitting_meV": 0, "valence_spin_splitting_coefficient_α_eV_Å": 0, "conduction_spin_splitting_meV": 0, "conduction_spin_splitting_coefficient_α_eV_Å": 0}, "ground_state": {"method": "r²SCAN", "program": "dft", "energy_above_hull_meV_per_atom": 0, "magnetic_order": "none"}, "notes_on_the_results": {"notes": ["Without the coupling, neither edge is a threefold level that lies clear of the other bands, so no split-off energy is given."]}, "run_times": {"this_property": ["r²SCAN+SOC single point with band energies (10 atoms, 4×4×4 k-mesh, with a search for the band edges over many further k-points): 8 s on 16 vCPUs (AMD EPYC)."]}}